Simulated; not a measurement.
{"film": "hydrogenated amorphous silicon carbonitride (SiCN:H) with 39% H", "guest": "Sr", "method": "Plane-wave PAW DFT in our DFT code, at Γ, in fixed periodic cells with one added atom of the guest. Many starts were proposed by a learned potential, and r²SCAN found every structure here, with a cutoff of 330 eV, coarse grids and a held total spin. Energies are single points at those structures, with a free spin and the program's search for lower electronic states, in r²SCAN, r²SCAN+rVV10 and PBEsol at 570 eV, and in HSE06 and DD-PBE0 at 510 eV. (The cutoffs are smooth, and the program's warnings quote their upper ends, 10% higher.) Another method may prefer another site, spin or path than r²SCAN's. DD-PBE0 is PBE0 with 1/ε∞ of exact exchange, here 0.3. A full shell with a wide gap was tested for a magnetic state only in r²SCAN. There is no spin–orbit coupling, and no thermal or zero-point term. A cell's highest filled and lowest empty Kohn–Sham levels are given where they lie at the guest, shifted for its images, which can put them outside the gap.", "cells": "The film is modelled by 5 periodic cells, with no surface, which were chosen from 12 for a low energy and a wide gap. Each was built from chosen groups, with no dangling bond, by Wooten, Winer and Weaire's bond switching on our own rough springs, at a chosen 1.9 g/cm³, so its chemistry is assumed, and a deposited film has more defects. The learned potential PET-MAD-S 1.6 then relaxed each, with or without a brief anneal, and kept whichever of 50 or more local disturbances lowered it, and r²SCAN+rVV10 relaxed it to zero stress. This record uses 4 of them.", "check_against_measurements": "We found no measured energy of solution or charge level to check these against. Ten ions' bonds in silica, two silicate glasses and As₂Se₃ were a mean of 3.7% from those in X-ray absorption, and mostly too long, which missed our mark of 3%. The measured ions have compensating charges nearby, which these lack, and six are in a glass of another composition.", "known_errors": "Cells scatter by a median 0.14 eV, and in 10 trials another seed's first search moved the stablest energy by a mean of 0.15 eV (each about 6% of a typical one), and at worst by 0.65 eV. In cells four times as large, 9 energies at charge +1 moved by a mean of 0.02 eV (about 1%), 16 at +2 by 0.10 eV (2%), and 10 at higher charges by 0.25 eV (5%), and at worst by 0.53 eV. About a tenth of charged sites have a potential that is centred away from the guest, and can be further off. VASP's r²SCAN, at the same structures, differed from 21 energies of solution by a mean of 0.04 eV (1.5%). A search twice as hard found a site over 0.1 eV lower for 16 of 81 charges, and ended that much higher for 3. Real films have rarer and deeper sites, and other defects, than a few small cells do, and their density may differ.", "film_alone": {"atoms_in_a_cell": {"Si": 36, "N": 22, "C": 28, "H": 54}, "density_g_per_cm3": 1.89, "r²SCAN_permittivity_at_Γ_as_a_median_of_three_cells": {"static": 4.92, "optical": 3.31}, "gap_at_Γ_eV": {"r²SCAN": 4.04, "r²SCAN+rVV10": 3.95, "PBEsol": 3.52, "HSE06": 4.76, "DD-PBE0": 5.89}}, "definitions": "An energy of solution is that of moving one atom from its own crystal (fcc Sr, relaxed in each semilocal method on a dense mesh), or from the vacuum, to the lowest site found in a cell. Any electrons go to or from the middle of that method's gap. A real contact sets another Fermi level, and each eV higher adds the charge × 1 eV, so a negative energy needn't mean that the metal dissolves. A charge is the whole cell's, and needn't be the guest's oxidation state. Its images are corrected by Kumagai and Oba's scheme. Charges from 0 to +2 were tried. A learned potential relaxed over 100 starts in a cell, in its voids and its bonds, and at each charge r²SCAN relaxed the lowest few and some others. The guest replaces no atom, so a slow reaction with the film could end lower. A charge has values only if r²SCAN leaves no loose electron, hole or spin in the film in at least half of the cells, though the film's own bonds may take up or give a pair of electrons. A level under 0 or over the gap lies in a band. Two of the film's atoms count as bonded up to 0.33 Å over their covalent radii's sum, unless both are Si, Ge, B or P and they share two or more N, O or C neighbours. A bond is listed as broken or made only if their distance also changes by over 0.5 Å, and a metal's contacts with metals, Si or Ge aren't listed.", "stablest_charge_at_mid-gap": {"r²SCAN": "0", "r²SCAN+rVV10": "0", "PBEsol": "0", "HSE06": "0", "DD-PBE0": "0"}, "its_mean_energy_of_solution_eV": {"from_its_crystal": {"r²SCAN": -1.04, "r²SCAN+rVV10": -1.24, "PBEsol": -0.84}, "from_the_free_atom": {"r²SCAN": -2.87, "r²SCAN+rVV10": -3.21, "PBEsol": -2.65, "HSE06": -2.25, "DD-PBE0": -2.27}}, "mean_charge_levels_over_the_valence_edge_eV": {"r²SCAN": {"+2/0": 1.51}, "r²SCAN+rVV10": {"+2/0": 1.51}, "PBEsol": {"+2/0": 1.38}, "HSE06": {"+2/0": 2.11}, "DD-PBE0": {"+2/0": 2.73}}, "methods_agree_on": {"the_stablest_charge": true, "the_sign_from_its_crystal": true, "the_sign_from_the_free_atom": true}, "by_charge": {"0": {"mean_from_its_crystal_eV": {"r²SCAN": -1.04, "r²SCAN+rVV10": -1.24, "PBEsol": -0.84}, "mean_from_the_free_atom_eV": {"r²SCAN": -2.87, "r²SCAN+rVV10": -3.21, "PBEsol": -2.65, "HSE06": -2.25, "DD-PBE0": -2.27}, "r²SCAN_lowest_sites": {"cell 1": {"from_its_crystal_eV": -0.76, "film's_bonds_changed": {"broken": {"N–H": 1}, "made": {"Si–H": 1}}, "neighbours_Å": "H 2.37, N 2.39, N 2.63, N 2.75, H 2.77", "guest's_Bader_charge_e": 1.6, "cell's_moment_μB": 0, "atoms_within_3.6_Å_of_the_guest_xyz": "H 0.27 1.72 1.60; N 1.74 -1.63 0.12; N 0.96 -0.65 -2.36; N -1.41 -2.33 -0.36; H -2.02 -0.68 1.77; H -1.83 2.01 -1.06; H 0.25 2.92 -0.14; Si 1.75 -2.09 -1.50; Si -0.71 2.83 1.17; H -2.04 -2.37 0.44; H -1.79 0.42 -2.61; H 1.71 2.44 -1.19; C -2.14 2.40 -0.08; H -2.78 1.63 0.38"}, "cell 2": {"from_its_crystal_eV": -1.2, "film's_bonds_changed": {"broken": {"N–H": 1, "C–H": 1}, "made": {"H–H": 1}}, "neighbours_Å": "N 2.47, H 2.61, H 2.64, C 2.67, N 2.73, H 2.80, H 2.82", "guest's_Bader_charge_e": 1.59, "cell's_moment_μB": 0, "atoms_within_3.6_Å_of_the_guest_xyz": "N -0.40 0.01 2.43; H -1.48 2.13 0.30; H 0.28 -2.55 0.62; C 2.50 0.90 0.18; N 0.47 -1.55 -2.20; H -2.22 -1.14 1.27; H -1.06 1.86 -1.83; H 0.35 -2.44 -1.72; H -0.06 2.58 2.03; Si 0.15 1.51 3.06; N 2.54 -1.54 1.72; Si 3.39 -0.69 0.41; C 2.15 0.64 -2.77; C -1.04 1.78 -2.93"}, "cell 3": {"from_its_crystal_eV": -1.04, "film's_bonds_changed": {"broken": {"Si–N": 1, "N–H": 1}, "made": {"Si–H": 1}}, "neighbours_Å": "N 2.41, N 2.42, H 2.60", "guest's_Bader_charge_e": 1.62, "cell's_moment_μB": 0, "atoms_within_3.6_Å_of_the_guest_xyz": "N 2.15 -0.78 -0.75; N -0.19 -0.29 2.39; H -0.38 -2.36 1.00; H -0.23 -1.93 -2.21; H -2.40 1.28 1.16; H 2.52 -0.20 1.58; H -0.02 2.51 -1.73; H 0.83 3.05 -0.25; Si -0.27 -1.97 2.48; Si 2.54 0.19 -2.06; H -3.00 -0.38 1.33; H 2.41 1.84 1.34; H -2.92 -0.73 -1.49; N 1.31 -0.07 -3.28; C -3.30 0.65 1.17; C 0.28 3.38 -1.13"}, "cell 4": {"from_its_crystal_eV": -1.15, "film's_bonds_changed": {"broken": {"Si–C": 1}}, "neighbours_Å": "H 2.53, H 2.55, C 2.69, H 2.75, Si 2.90", "guest's_Bader_charge_e": 1.51, "cell's_moment_μB": 0, "highest_filled_level": {"over_the_film's_valence_edge_eV": 1.15, "share_on_the_guest": 0.1}, "atoms_within_3.6_Å_of_the_guest_xyz": "H 1.55 -0.55 1.92; H -1.76 1.56 -0.98; C 1.96 1.44 -1.15; H 1.39 -2.28 -0.63; C -2.09 1.88 0.03; Si -0.49 2.64 1.11; H 0.55 -1.88 -2.18; C 2.56 -0.15 1.76; Si 3.15 0.60 -0.03; C 1.44 -2.35 -1.73; H -2.64 -1.28 -1.40; H -0.26 1.08 -3.28; N -3.22 -1.06 1.07; Si -3.44 0.71 0.69"}}}, "+2": {"mean_from_its_crystal_eV": {"r²SCAN": -0.02, "r²SCAN+rVV10": -0.29, "PBEsol": -0.08}, "mean_from_the_free_atom_eV": {"r²SCAN": -1.85, "r²SCAN+rVV10": -2.27, "PBEsol": -1.89, "HSE06": -1.71, "DD-PBE0": -1.83}, "r²SCAN_lowest_sites": {"cell 1": {"from_its_crystal_eV": 0.12, "charge_correction_in_that_eV": 1.38, "film's_bonds_changed": "none", "neighbours_Å": "H 2.52, N 2.61, N 2.61, N 2.63, H 2.67, H 2.71", "guest's_Bader_charge_e": 1.65, "cell's_moment_μB": 0, "atoms_within_3.6_Å_of_the_guest_xyz": "H 0.66 2.06 1.29; N 2.03 -1.63 0.20; N 1.14 -0.66 -2.26; N -1.21 -2.32 -0.28; H -2.11 1.65 0.00; H -1.85 -0.64 1.88; H -1.01 2.61 -1.04; H 2.80 -0.98 0.34; H -1.60 0.47 -2.53; H -1.85 -2.36 0.52; C -1.61 2.63 -0.13; Si 1.94 -2.11 -1.51; Si -0.58 2.95 1.42; H 1.70 2.59 -1.23"}, "cell 2": {"charge_correction_in_that_eV": 1.3, "film's_bonds_changed": {"broken": {"Si–C": 1}, "made": {"Si–N": 1}}, "neighbours_Å": "H 2.38, H 2.39, H 2.61, N 2.70, H 2.82, N 2.90, C 3.02", "guest's_Bader_charge_e": 1.62, "cell's_moment_μB": 0, "highest_filled_level": {"over_the_film's_valence_edge_eV": -0.97, "share_on_the_guest": 0.02}, "atoms_within_3.6_Å_of_the_guest_xyz": "H 0.02 2.29 0.65; H -1.09 -1.46 1.55; H 0.34 2.07 -1.56; N -0.89 -0.80 -2.42; H 1.87 -0.34 2.08; N 1.07 -0.03 2.65; N 1.79 -1.40 -1.81; H 2.82 0.88 0.47; C -2.53 1.59 0.37; H 1.66 -2.24 -1.25; Si -1.37 2.53 1.28; H 1.73 -2.50 0.97; C -1.95 -1.33 2.21; C 0.33 1.84 -2.63; Si -2.09 -1.94 -1.65; N -1.36 -3.09 -0.51; N -3.23 -1.13 -0.63; Si -1.18 0.83 -3.20; Si 0.65 -1.37 -3.21"}, "cell 3": {"from_its_crystal_eV": 0.45, "charge_correction_in_that_eV": 1.56, "film's_bonds_changed": "none", "neighbours_Å": "N 2.50, H 2.58, H 2.66, N 2.72, H 2.73, N 2.82", "guest's_Bader_charge_e": 1.68, "cell's_moment_μB": 0, "atoms_within_3.6_Å_of_the_guest_xyz": "N 1.97 -1.32 -0.80; H 1.85 1.20 1.33; H 0.15 2.64 -0.29; N -0.96 -0.85 2.40; H -0.70 1.97 -1.75; N 2.00 1.17 -1.62; H -1.91 -0.61 2.10; H -0.93 -2.81 0.84; Si 2.06 -0.38 -2.27; H 2.24 -0.74 2.05; C -0.40 2.87 -1.20; C 2.37 2.09 0.95; H 1.65 2.89 0.79; N 0.72 -0.72 -3.32; H 1.83 1.90 -2.32; H -0.83 -2.57 -2.28; H -0.13 2.13 2.83"}, "cell 4": {"from_its_crystal_eV": -0.42, "charge_correction_in_that_eV": 1.39, "film's_bonds_changed": "none", "neighbours_Å": "N 2.55, H 2.63, H 2.68, H 2.72, N 2.73, N 2.73, N 2.84", "guest's_Bader_charge_e": 1.64, "cell's_moment_μB": 0, "atoms_within_3.6_Å_of_the_guest_xyz": "N -2.50 -0.45 -0.25; H -0.10 1.83 1.89; H 1.92 -1.86 0.16; H 1.62 -1.25 1.79; N -0.74 1.96 -1.74; N -1.07 -2.37 0.82; N 0.01 -0.53 2.79; C 2.28 -1.85 1.19; H 0.00 2.66 -1.84; Si -0.77 1.02 2.98; H -0.59 -3.18 0.44; H 2.31 -1.61 -1.67; N -2.46 2.14 0.42; Si -3.13 0.65 0.92; H -1.87 2.56 1.11; H -1.51 -1.38 -2.68; H 1.45 0.08 -3.05; Si -0.62 -2.19 2.51; H 0.92 -0.52 3.23; Si -2.65 -2.19 0.06; Si -0.84 1.02 -3.23"}}}}, "charges_with_no_value": {"+1": "In r²SCAN much of the spin lies in the film, away from the guest, in most or all of the cells."}, "doubts": ["Some of these results are doubtful; see the notes after them."], "notes_on_the_results": {"doubts": ["No lower charge than the stablest was tried.", "At charge +2 in cell 4, the film ends 0.07 eV lower in r²SCAN once the guest is taken out again, and that gain isn't counted."]}, "run_times": ["the guest's starting places, by geometry alone, 4 runs: 16 to 19 s each on 4 vCPUs (AMD EPYC, Intel Xeon).", "relaxations with a learned potential, and not DFT, 24 runs (141 atoms): 7 to 38 s each on one shared H100.", "relaxations at each charge, in r²SCAN at the searches' cutoff, in our DFT code, 4 runs (141 atoms): 809 to 1,086 s each on 8 vCPUs (Intel Xeon).", "single points in r²SCAN, then r²SCAN+rVV10, then PBEsol, with the search for lower states, in our DFT code, 12 runs (140 to 141 atoms): 51 to 224 s each on 8 vCPUs (AMD EPYC, Intel Xeon).", "single points in HSE06, then DD-PBE0, with the search for lower states, in our DFT code, 6 runs (140 to 141 atoms): 12 to 20 s each on one H200.", "relaxations at each charge, in r²SCAN at the searches' cutoff, in our DFT code, 4 runs (141 atoms): 22 to 67 s each on 4 vCPUs (AMD EPYC, Intel Xeon).", "single points in HSE06, then DD-PBE0, with the search for lower states, in our DFT code, 4 runs (141 atoms): 14 to 15 s each on one H100.", "relaxations of the film with the guest taken out, in r²SCAN at the searches' cutoff, in our DFT code, 4 runs (140 atoms): 124 to 1,249 s each on 4 vCPUs (Intel Xeon).", "single points in r²SCAN, with the search for lower states, in our DFT code, 4 runs (140 atoms): 90 to 186 s each on 8 vCPUs (AMD EPYC, Intel Xeon).", "single points in HSE06, then DD-PBE0, with the search for lower states, in our DFT code, 2 runs (141 atoms): 93 to 197 s each on 16 vCPUs (AMD EPYC, Intel Xeon).", "the free atom in r²SCAN, in our DFT code (1 atoms): 42 s on 8 vCPUs (AMD EPYC).", "the free atom in r²SCAN+rVV10, in our DFT code (1 atoms): 44 s on 8 vCPUs (AMD EPYC).", "the free atom in PBEsol, in our DFT code (1 atoms): 8 s on 8 vCPUs (AMD EPYC).", "the free atom in HSE06, in our DFT code (1 atoms): 36 s on 8 vCPUs (AMD EPYC).", "the free atom in DD-PBE0, in our DFT code (1 atoms): 56 s on 8 vCPUs (AMD EPYC).", "the guest's own crystal, relaxed in r²SCAN, in our DFT code (1 atoms): 41 s on 8 vCPUs (AMD EPYC).", "the guest's own crystal, relaxed in r²SCAN+rVV10, in our DFT code (1 atoms): 44 s on 8 vCPUs (AMD EPYC).", "the guest's own crystal, relaxed in PBEsol, in our DFT code (1 atoms): 12 s on 8 vCPUs (AMD EPYC)."]}